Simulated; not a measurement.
{"formula": "NbV2Sn", "space_group": "Ama2", "property": "electric field gradients and quadrupole couplings", "method": {"name": "r²SCAN", "program": "dft", "known_error": "In our tests on 74 crystals, none a known magnet or with a U, 83 quadrupole couplings lay typically 10% from the measured ones, but small ones can be far off, and in four salts with nearly degenerate d orbitals Fe's Mössbauer splittings were mostly 1.6 to 3 times too large."}, "notes": ["The gradients are for atoms at rest. Vzz is the tensor's principal value of largest size. A coupling is the size of eQVzz/h, for the isotope's tabulated quadrupole moment Q (Stone, IAEA, INDC(NDS)-0833, 2021). A site's number counts its element's sites in the structure's order.", "Spin–orbit coupling is left out, which can move the gradients at and beside Sn. In our tests it moved some heavy elements' by next to nothing, and Bi's in Bi₂Se₃ by over half.", "The remaining notes are on the crystal's structure and ground state.", "r²SCAN can give a metal moments that are too large, or that the real one lacks, and can choose the wrong order."], "caution": "Some of these results are doubtful; see the notes after them.", "structure": {"cell": {"a": 5.103, "b": 7.195, "c": 7.282}, "sites": [["Nb", "4b", 0.25, 0.122, 0], ["V", "4a", 0, 0, 0.3615], ["V", "4b", 0.25, 0.3678, 0.2568], ["Sn", "4b", 0.25, 0.237, 0.6221]], "relaxed_in": "r²SCAN", "starting_structure": "a calculated one from the Open Quantum Materials Database"}, "values": {"sites": {"Nb": {"Vzz_1e21_V_per_m2": 4.36, "asymmetry": 0.43, "Vzz_axis": "towards a neighbouring V", "isotope": "93Nb", "quadrupole_coupling_size_MHz": 33.8, "highest_NQR_line_MHz": 5.54}, "V1": {"Vzz_1e21_V_per_m2": -2.2, "asymmetry": 0.38, "isotope": "51V", "quadrupole_coupling_size_MHz": 2.76, "highest_NQR_line_MHz": 0.583}, "V2": {"Vzz_1e21_V_per_m2": -2.19, "asymmetry": 0.43, "isotope": "51V", "quadrupole_coupling_size_MHz": 2.75, "highest_NQR_line_MHz": 0.579}, "Sn": {"Vzz_1e21_V_per_m2": 2.92, "asymmetry": 0.61}}}, "ground_state": {"method": "r²SCAN", "program": "dft", "energy_above_hull_meV_per_atom": 44, "magnetic_order": "ferrimagnetic"}, "notes_on_the_results": {"notes": ["By Löwdin's projections, Nb's d orbitals hold 4.55 electrons, and dxy + dx²−y² − (dxz + dyz)/2 − dz² is −0.09, with z along the axis of Vzz. These counts move charge from anions to cations, so they compare only between sites with like neighbours, and to about 0.03 electron. A positive imbalance makes Vzz more positive, but uneven p orbitals, which aren't counted, often outweigh it.", "At V1, V2 and Sn, a coarser mesh of k-points may change the gradient by up to a quarter, or by 0.04 × 10²¹ V/m² where it is small.", "The gradients are those of the magnetic state, whose order, uneven filling of the orbitals or slight distortion can give a site a gradient or an asymmetry that the structure's symmetry forbids. Where it makes a site's atoms differ, the largest is given. Vzz runs from −2.20 to −1.09 at V1. An NQR line leaves out the hyperfine field of that order, which would split it.", "The remaining notes are on the crystal's structure and ground state.", "In its magnetic order, a distortion strains the crystal by up to 0.3% and shifts atoms by up to 0.05 Å, which is averaged out in the structure that is given."]}, "run_times": {"this_property": ["r²SCAN single point with electric field gradients, 2 runs (8 atoms, spin-polarised): 2.4 min (1,400 k-points) and 5.3 min (2,816 k-points) on 16 vCPUs (AMD EPYC).", "r²SCAN single point (8 atoms, 640 k-points, spin-polarised): 81 s on 16 vCPUs (AMD EPYC).", "Together these used 2.4 vCPU-hours."]}}